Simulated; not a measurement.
{"formula": "TlCu3Te3", "space_group": "R-3", "property": "Bader charges", "method": {"name": "r²SCAN+rVV10, with Bader's analysis of the density", "program": "our DFT code", "known_error": "In our tests on over 100 crystals, our DFT code's and VASP's mean charges of an element differed by 0.01 e in the median, and by about 0.3 e at most, in perchlorates, where our DFT code's match a calculation with all the electrons."}, "notes": ["A Bader charge is not an oxidation state: in a salt it's usually smaller, and in an alloy it also counts how the atoms share the space.", "Our own script averages the atoms' charges, and gives any maximum of the density on a bond between two like atoms of a non-metal or metalloid to those atoms.", "Electrons between the atoms, as in an electride, count as an atom's unless the density has a maximum there.", "The values leave out spin–orbit coupling."], "structure": {"cell": {"a": 7.067, "c": 24.858}, "sites": [["Tl", "6c", 0, 0, 0.164], ["Cu", "18f", 0.0067, 0.3256, 0.9701], ["Te", "18f", 0.0069, 0.3456, 0.0735]], "relaxed_in": "r²SCAN+rVV10", "starting_structure": "a calculated one from the Alexandria database"}, "values": {"mean_charges_e": {"Tl": 0.47, "Cu": 0.22, "Te": -0.37}, "mean_basin_volumes_Å3": {"Tl": 30.4, "Cu": 14.7, "Te": 34.6}}, "ground_state": {"method": "r²SCAN+rVV10", "program": "our DFT code", "energy_above_hull_meV_per_atom": 41, "magnetic_order": "none"}, "run_times": {"this_property": ["Our DFT code, r²SCAN+rVV10 single point with Bader charges (14 atoms, 245 k-points): 11 s on 16 vCPUs (AMD EPYC)."]}}